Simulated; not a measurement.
{"formula": "Cs3SrPb2F9", "space_group": "P-3m1", "property": "band gap", "method": {"name": "HSE06, without phonons or spin–orbit coupling, but for the values that name the coupling", "program": "dft", "known_error": "In our tests on ten halides of Tl or Pb, HSE06 without spin–orbit coupling missed the measured gap by 0.3 eV on average, either way."}, "notes": ["HSE06's band edges were sought on its k-mesh, at points where the ground state's bands lie at or near their edges, and where its own levels pointed to a narrower gap. So a place that symmetry doesn't fix is usually taken from those bands, and is only rough.", "The change that spin–orbit coupling makes to the gap is from HSE06 made self-consistent with it.", "In our tests on five halides of Tl or Pb, HSE06's gap with the coupling was 0.4 to 1.0 eV narrower than the measured one.", "Coordinates of k are in the reciprocal axes of the conventional cell."], "structure": {"cell": {"a": 6.804, "c": 8.334}, "sites": [["Cs", "1a", 0, 0, 0], ["Cs", "2d", "1/3", "2/3", 0.329], ["Sr", "1b", 0, 0, 0.5], ["Pb", "2d", "1/3", "2/3", 0.8297], ["F", "3e", 0.5, 0, 0], ["F", "6i", 0.1647, 0.8353, 0.6648]], "relaxed_in": "r²SCAN", "starting_structure": "a calculated one from the Alexandria database"}, "values": {"band_gap_eV": 5.27, "gap_type": "indirect", "valence_top_at": "Γ", "conduction_bottom_at": "near k = (0.13, 0.01, 0.41)", "least_direct_gap_eV": 5.35, "least_direct_gap_at": "Γ", "band_gap_with_spin_orbit_eV": 4.34, "least_direct_gap_with_spin_orbit_eV": 4.4}, "ground_state": {"method": "r²SCAN", "program": "dft", "energy_above_hull_meV_per_atom": 16, "band_gap_eV": 4.53, "band_gap_with_spin_orbit_eV": 3.59, "magnetic_order": "none"}, "run_times": {"this_property": ["HSE06 single point with band energies, 2 runs (15 atoms, 18 k-points): 8 s (bands at 1 k-point) and 19 s (bands at 3 k-points) on 16 vCPUs (Intel Xeon).", "HSE06+SOC single point with band energies (15 atoms, 18 k-points, bands at 1 k-point): 51 s on 32 vCPUs (Intel Xeon).", "Together these used 34 vCPU-minutes."]}}